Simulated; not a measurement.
{"material": "amorphous Zr₀.₆Tm₀.₄O₁.₈ on InP", "family": "amorphous insulators on silicon, germanium and other cubic channels", "design": {"channel": "InP", "host": "Zr", "guest": "Tm", "share": 0.4, "nitrogen": 0}, "what": "one cell of amorphous Zr₀.₆Tm₀.₄O₁.₈", "formula": "Tm14Zr21O63", "method": "Quenched from the melt with the learned potential PET-MAD, which also gave the vibrations, and relaxed with its cell in r²SCAN (our DFT code). The gap with vibrations is from one snapshot, so its difference from the gap at rest is noisy. A gap is at Γ. It passes over one filled level for every 20 anions, and up to as many empty ones that are spread over fewer than ten atoms. The optical permittivity is from r²SCAN in VASP.", "check_against_measurements": {"summary": "This method failed its check, against internal photoemission from one group on 12 channels and photoemission from seven groups on silicon. Between channels, a change in the insulator's conduction edge over the channel's valence edge was 0.68 eV off (root mean square), where 0.5 was allowed and predicting no change gives 0.70. A change of insulator was 0.69 eV off for electrons, against 0.64, and 0.87 for holes, against 0.92. Without silica, both were about twice as far off as predicting no change. Against internal photoemission, the conduction edges of insulators other than silica lay 0.5 eV too low on silicon, on average, and 0.5 eV too high on germanium. Barriers for holes were 0.7 eV too high on average, and Al₂O₃'s and HfO₂'s on silicon 0.9 to 2.3 eV too high. Nine of the alloy channels weren't compared, SiGe among them. The channel's gap, which the barrier for electrons subtracts, is unchecked, as are the density, the permittivity and the bonds.", "properties": {}}, "known_limit": "Where our DFT code holds a lanthanide's 4f shell in the core, it uses pslibrary's PAW files with an added f projector. That projector was set by agreement with VASP, so a repeat in VASP isn't wholly independent.", "caveats": ["The learned potential treated Tm as Lu. DFT has Tm with its 4f shell in the core, so the edges leave out any 4f levels.", "By our own rule, a cell is partly crystallised if its cations' strongest Bragg peak is over half a perfect crystal's. Glassy ones have 0.15 to 0.4 of it, and some lie between.", "The hybrid's gaps of these glasses can miss those of real films by about 2 eV either way. Silica's is 9.9 eV against a measured 8.9 (Afanas'ev and Stesmans, 2000)."], "quench_ps": 13.8, "partly_crystallised": false, "density_g_cm3": 6.606, "optical_permittivity_zz": 4.131, "gap_ev": {"r2scan": 4.423, "hse06": 5.492, "dielectric_dependent_pbe0": 6.182, "dielectric_dependent_pbe0_with_vibrations": 5.931}, "cations": {"Tm": {"anions_around": 6.786, "median_bond_angstrom": 2.255}, "Zr": {"anions_around": 6.143, "median_bond_angstrom": 2.116}}, "largest_force_left_ev_angstrom": 0.024, "structure_from_learned_potential": {"lattice_angstrom": [[11.013, 0.0, 0.0], [0.0, 11.013, 0.0], [0.0, 0.0, 11.013]], "sites_fractional": [["O", 0.526, 0.9918, 0.0262], ["Zr", 0.9499, 0.2196, 0.7274], ["O", 0.6517, 0.3824, 0.4024], ["O", 0.8077, 0.3278, 0.6574], ["Zr", 0.6973, 0.5615, 0.0676], ["Zr", 0.034, 0.932, 0.794], ["O", 0.1187, 0.2196, 0.6811], ["Zr", 0.4394, 0.8553, 0.1412], ["O", 0.6538, 0.64, 0.475], ["O", 0.143, 0.5233, 0.356], ["Tm", 0.1998, 0.377, 0.2374], ["O", 0.0311, 0.5338, 0.8438], ["O", 0.2037, 0.9537, 0.7374], ["O", 0.3207, 0.9731, 0.5083], ["O", 0.6073, 0.8734, 0.5293], ["Tm", 0.8417, 0.6383, 0.7974], ["Tm", 0.4153, 0.5785, 0.0305], ["Zr", 0.9122, 0.071, 0.2948], ["O", 0.3167, 0.9605, 0.2445], ["Zr", 0.1741, 0.7455, 0.038], ["O", 0.9935, 0.0994, 0.1265], ["O", 0.3157, 0.7072, 0.153], ["Zr", 0.2928, 0.2913, 0.9827], ["Tm", 0.6561, 0.8588, 0.9373], ["O", 0.1474, 0.6749, 0.6489], ["O", 0.374, 0.4095, 0.1255], ["O", 0.501, 0.2122, 0.2347], ["O", 0.9604, 0.0599, 0.617], ["O", 0.0913, 0.8627, 0.1686], ["Zr", 0.1989, 0.537, 0.7713], ["O", 0.8238, 0.186, 0.4035], ["O", 0.8025, 0.4772, 0.9084], ["Tm", 0.8016, 0.3366, 0.2686], ["O", 0.9317, 0.8109, 0.7143], ["O", 0.9595, 0.2778, 0.9128], ["O", 0.2674, 0.6417, 0.9091], ["O", 0.0062, 0.3711, 0.2187], ["O", 0.8391, 0.8257, 0.4907], ["O", 0.8669, 0.483, 0.3941], ["Zr", 0.2824, 0.8094, 0.6181], ["Zr", 0.2791, 0.5551, 0.4754], ["Tm", 0.7822, 0.9314, 0.6369], ["Tm", 0.3623, 0.1238, 0.3441], ["O", 0.5529, 0.569, 0.1878], ["O", 0.3723, 0.4297, 0.3828], ["O", 0.5541, 0.3395, 0.6692], ["Zr", 0.6555, 0.3864, 0.8173], ["O", 0.7973, 0.6845, 0.2327], ["Zr", 0.9897, 0.7328, 0.5431], ["Zr", 0.9735, 0.5648, 0.2725], ["O", 0.0356, 0.8355, 0.942], ["O", 0.8973, 0.588, 0.6112], ["O", 0.8289, 0.9186, 0.2711], ["O", 0.3949, 0.1217, 0.7132], ["O", 0.158, 0.4076, 0.0387], ["O", 0.567, 0.4942, 0.9356], ["O", 0.8011, 0.9572, 0.0124], ["Zr", 0.9812, 0.4427, 0.0037], ["Tm", 0.174, 0.8572, 0.3459], ["O", 0.3046, 0.3864, 0.8253], ["O", 0.5287, 0.7405, 0.0175], ["O", 0.2531, 0.2002, 0.1888], ["Tm", 0.3648, 0.0211, 0.8728], ["O", 0.912, 0.0645, 0.8314], ["O", 0.4556, 0.2118, 0.9587], ["O", 0.2854, 0.8981, 0.0072], ["O", 0.2918, 0.736, 0.4412], ["Tm", 0.6703, 0.229, 0.5355], ["Zr", 0.8613, 0.1326, 0.0007], ["O", 0.6614, 0.0784, 0.6564], ["O", 0.1119, 0.8776, 0.5386], ["O", 0.4366, 0.8714, 0.7191], ["O", 0.0327, 0.6281, 0.0989], ["O", 0.7064, 0.2261, 0.9267], ["Zr", 0.5143, 0.4053, 0.2625], ["O", 0.2288, 0.4457, 0.6098], ["Zr", 0.1468, 0.0751, 0.5529], ["O", 0.2497, 0.2077, 0.4787], ["Zr", 0.7062, 0.7886, 0.3599], ["O", 0.2173, 0.1293, 0.9439], ["O", 0.6971, 0.8017, 0.7598], ["O", 0.6807, 0.5528, 0.7091], ["O", 0.0234, 0.7213, 0.3643], ["O", 0.3816, 0.6417, 0.6347], ["Zr", 0.4945, 0.0129, 0.5978], ["Tm", 0.3561, 0.2931, 0.6386], ["Zr", 0.5895, 0.1813, 0.0777], ["Tm", 0.5651, 0.7111, 0.6435], ["O", 0.6488, 0.3627, 0.1362], ["Tm", 0.1785, 0.0391, 0.1143], ["O", 0.5663, 0.8552, 0.2675], ["O", 0.4996, 0.1557, 0.4821], ["O", 0.0823, 0.0447, 0.3708], ["O", 0.7811, 0.709, 0.9822], ["Tm", 0.9, 0.8147, 0.1119], ["O", 0.8478, 0.4831, 0.1342], ["Zr", 0.7521, 0.4999, 0.5364], ["O", 0.7713, 0.1608, 0.1638]]}, "structure_after_r2scan": {"lattice_angstrom": [[10.935, -0.076, -0.368], [-0.076, 11.216, -0.117], [-0.368, -0.117, 10.854]], "sites_fractional": [["O", 0.4965, 0.9708, 0.0187], ["Zr", 0.9638, 0.2184, 0.7198], ["O", 0.6597, 0.3878, 0.41], ["O", 0.8247, 0.3348, 0.6489], ["Zr", 0.6944, 0.5781, 0.0725], ["Zr", 0.0691, 0.9359, 0.841], ["O", 0.1376, 0.2211, 0.6913], ["Zr", 0.439, 0.8475, 0.1425], ["O", 0.6805, 0.6428, 0.4679], ["O", 0.1411, 0.5235, 0.3526], ["Tm", 0.1906, 0.3718, 0.2396], ["O", 0.0263, 0.5242, 0.8493], ["O", 0.2075, 0.9575, 0.7306], ["O", 0.3359, 0.9667, 0.508], ["O", 0.6151, 0.8764, 0.5318], ["Tm", 0.8607, 0.6589, 0.8172], ["Tm", 0.4062, 0.5676, 0.0278], ["Zr", 0.9096, 0.0793, 0.2912], ["O", 0.3153, 0.9573, 0.2334], ["Zr", 0.1512, 0.7273, 0.0373], ["O", 0.9687, 0.0517, 0.1048], ["O", 0.3091, 0.7089, 0.1467], ["Zr", 0.2761, 0.2817, 0.9888], ["Tm", 0.6179, 0.8489, 0.9104], ["O", 0.1657, 0.6779, 0.65], ["O", 0.3679, 0.4041, 0.1289], ["O", 0.5003, 0.215, 0.2417], ["O", 0.9664, 0.0809, 0.5926], ["O", 0.0814, 0.8469, 0.1636], ["Zr", 0.185, 0.5317, 0.7737], ["O", 0.8216, 0.19, 0.3988], ["O", 0.8027, 0.4944, 0.9195], ["Tm", 0.8045, 0.3394, 0.2695], ["O", 0.9696, 0.8378, 0.7155], ["O", 0.9434, 0.2737, 0.9074], ["O", 0.258, 0.6402, 0.9076], ["O", 0.9938, 0.3406, 0.2016], ["O", 0.8503, 0.8404, 0.4975], ["O", 0.8873, 0.4796, 0.3992], ["Zr", 0.2993, 0.8111, 0.6174], ["Zr", 0.2851, 0.5578, 0.4796], ["Tm", 0.8074, 0.9433, 0.6528], ["Tm", 0.3636, 0.119, 0.3457], ["O", 0.5524, 0.5645, 0.192], ["O", 0.3729, 0.4331, 0.386], ["O", 0.5521, 0.3354, 0.6721], ["Zr", 0.657, 0.399, 0.8181], ["O", 0.7994, 0.6985, 0.2278], ["Zr", 0.0021, 0.7477, 0.5544], ["Zr", 0.9705, 0.5802, 0.2779], ["O", 0.9942, 0.7937, 0.9373], ["O", 0.9118, 0.6068, 0.6254], ["O", 0.8198, 0.9315, 0.2729], ["O", 0.4013, 0.1192, 0.7141], ["O", 0.149, 0.3967, 0.0416], ["O", 0.5624, 0.4959, 0.9335], ["O", 0.76, 0.9669, 0.9819], ["Zr", 0.9677, 0.4316, 0.0148], ["Tm", 0.1787, 0.8548, 0.342], ["O", 0.2991, 0.392, 0.8418], ["O", 0.5195, 0.7291, 0.0202], ["O", 0.2468, 0.1978, 0.1856], ["Tm", 0.3577, 0.0246, 0.8722], ["O", 0.9281, 0.0574, 0.822], ["O", 0.4357, 0.1969, 0.9671], ["O", 0.2195, 0.8949, 0.9718], ["O", 0.2928, 0.7336, 0.4386], ["Tm", 0.678, 0.2314, 0.5332], ["Zr", 0.8405, 0.1295, 0.9785], ["O", 0.6812, 0.0864, 0.664], ["O", 0.1275, 0.8814, 0.5296], ["O", 0.4592, 0.8779, 0.7411], ["O", 0.0381, 0.5998, 0.1048], ["O", 0.6906, 0.2363, 0.9247], ["Zr", 0.5126, 0.4075, 0.2702], ["O", 0.2349, 0.4502, 0.6116], ["Zr", 0.1539, 0.0717, 0.5575], ["O", 0.2588, 0.2011, 0.4861], ["Zr", 0.7156, 0.7952, 0.3652], ["O", 0.1924, 0.1195, 0.9407], ["O", 0.7232, 0.7992, 0.7542], ["O", 0.6916, 0.5514, 0.7041], ["O", 0.0222, 0.7277, 0.3708], ["O", 0.404, 0.6531, 0.6244], ["Zr", 0.511, 0.0149, 0.6064], ["Tm", 0.3495, 0.2937, 0.6557], ["Zr", 0.5859, 0.1944, 0.0842], ["Tm", 0.5904, 0.7085, 0.627], ["O", 0.6399, 0.3599, 0.1398], ["Tm", 0.1637, 0.0335, 0.1182], ["O", 0.5661, 0.853, 0.272], ["O", 0.5157, 0.1375, 0.4766], ["O", 0.0902, 0.0445, 0.355], ["O", 0.7593, 0.7204, 0.9837], ["Tm", 0.8792, 0.844, 0.1015], ["O", 0.8394, 0.4892, 0.1475], ["Zr", 0.7785, 0.502, 0.542], ["O", 0.7748, 0.1657, 0.1542]]}, "run_times": ["r²SCAN and HSE06 on the channel's crystal in our DFT code (8 atoms): 28 s on 16 vCPUs (AMD EPYC).", "melt, quench and vibrations of the glass with PET-MAD, 6 runs (98 atoms): 2,028 to 2,115 s each on 4 vCPUs (AMD EPYC).", "r²SCAN relaxation of the glass in our DFT code, 6 runs (98 atoms): 185 to 569 s each on 16 vCPUs (AMD EPYC, Intel Xeon).", "levels of the glass in our DFT code, once with HSE06 and twice with dielectric-dependent PBE0, 6 runs (98 atoms): 231 to 616 s each on 16 vCPUs (AMD EPYC, Intel Xeon).", "melt and quench of the insulator on the channel with PET-MAD, 10 runs (240 atoms): 1,136 to 1,668 s each on 16 vCPUs (AMD EPYC).", "r²SCAN relaxation of the stack in our DFT code, 10 runs (240 atoms): 244 to 1,246 s each on 16 vCPUs (AMD EPYC, Intel Xeon)."]}